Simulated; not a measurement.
{"subject": "Segregation of Ru to the coincidence interface of Mo(110) with N-terminated WC-type TaN(0001)", "series": ["Guests at the coincidence interface of Mo(110) with N-terminated WC-type TaN(0001), in which the guest changes", "Ru at the interfaces of Mo (bcc), in which the other material or the faces that meet changes"], "method": "Plane-wave PAW r²SCAN, at a cutoff of 510 eV, with no spin–orbit coupling, zero-point energy or entropy. The periodic cell has 187 sites and one guest for every 1.05 nm² of the interface, 7.7 Å from its images. Its size is fixed, and its second interface, whose atoms are held, is 12.6 Å away across the Mo. The learned potential PET-MAD proposed forms at the interface from 44 starts. r²SCAN relaxed 8 of those forms, mostly the likeliest to be lowest. The perfect crystal, in a cell of 128 sites, was searched likewise. The starts had the guest both on sites and in holes, and an atom that it replaces goes to the perfect crystal. A guest beside a vacancy wasn't tried, and a large one may lie lower there. Nor was it tried on the sites of the TaN or inside that, where it may lie lower. Relaxations ran to 0.015 eV/Å, looser than the program's default, on 3 k-points with a Gaussian smearing of 0.25 eV. Each energy is a single point on 24 k-points, at a smearing of 0.15 eV, with a search for lower electronic states, extrapolated to no smearing. In those the program solves a few k-points and interpolates to the rest, which isn't its default, and the search's trials take a coarser mesh. The other cells' meshes are about as dense. The other methods are such single points on r²SCAN's lowest structures, scaled to their own volume of Mo: PBEsol (480 eV, lengths × 0.9932) and RPBE (480 eV, lengths × 1.008). Neighbours are an element's atoms up to 1.25 times as far as its nearest. A segregation energy is a form's energy less that of the guest's lowest form in the perfect crystal, so a negative one means that the interface binds it. Whether the guest would dissolve or precipitate isn't tested.", "known_errors": "In our tests on 6 cases at interfaces, twice the area moved the lowest segregation energy by 0.04 eV on average (8% of the mean size, and at most 0.11 eV), and the change in the work of separation by 0.07 eV on average (8% of the mean size, and at most 0.18 eV). Harder searches on other potentials found a form over 0.05 eV lower, in the bulk or at the interface, in none of 20 random cases, and on the faces in 4 of 20. None of those tests had a compound wire or SiO2. ", "lab_check": "Too few measurements could be compared to pass or fail our segregation energies at interfaces. Against the only one, a loosely measured enthalpy at Al's interface with Al₂O₃, r²SCAN bound the guest too weakly, by 57% of the measured size.", "clean_interface": {"method": "r²SCAN", "surface_cells_of_wire_and_partner": [15, 14], "angle_between_their_shortest_lattice_vectors_deg": 0.4, "wire_strain_percent": 0, "partner_principal_strains_percent": [1.4, -0.7], "wire_thickness_A": 12.6, "partner_thickness_A": 10.1, "wire_atoms_in_a_full_layer": 15, "wire_atoms_added_at_the_interface": -1, "wires_outer_layers": [{"atoms": 14, "spacing_from_the_partners_first_layer_A": 1.42}], "pairs_across_the_interface": {"Mo-N": {"shortest_A": 2.14, "within_2.7_A": {"pairs_per_nm2": 39.9, "mean_A": 2.22}}, "Mo-Ta": {"shortest_A": 2.81, "within_3.89_A": {"pairs_per_nm2": 13.3, "mean_A": 2.83}}}, "work_of_separation_J_m2": 5.68, "parted_face": "The faces keep the interface's own arrangement or number of atoms, so they aren't both perfect.", "work_of_adhesion_against_a_perfect_face_J_m2": 5.22, "work_of_parting_one_layer_within_the_wire_J_m2": 5.94, "found_by": "learned potentials' searches over translations and the number of the wire's atoms, with the lowest forms relaxed in r²SCAN. The orientation and termination were chosen, and the interface was kept sharp."}, "in_the_perfect_crystal": [{"form": "in place of Mo", "r²SCAN": {"site_without_the_guest": {"neighbours": "14 Mo at a mean 2.91 Å", "Voronoi_volume_A3": 15.6}, "guest_to_neighbours_A": {"Mo": [2.74, 2.74, 2.74, 2.74, 2.74, 2.74, 2.74, 2.74, 3.12, 3.12, 3.12, 3.12, 3.12, 3.12]}, "guest_Voronoi_volume_A3": 15.7, "largest_move_of_the_host_A": 0.03, "guest_Bader_charge_e": -0.86, "guest_Hirshfeld_moment_muB": 0.0}, "PBEsol": {"guest_Hirshfeld_moment_muB": 0.0}, "RPBE": {"guest_Hirshfeld_moment_muB": 0.0}}], "at_the_interface": [{"form": "in place of Mo, 3.0 Å from the plane", "such_places_per_nm2": 0.95, "r²SCAN": {"site_without_the_guest": {"neighbours": "13 Mo at a mean 2.88 Å", "Voronoi_volume_A3": 15.8}, "guest_to_neighbours_A": {"Mo": [2.67, 2.7, 2.71, 2.72, 2.77, 2.78, 2.8, 2.82, 2.89, 3.05, 3.13, 3.14, 3.16], "N": [3.67, 4.53]}, "guest_Voronoi_volume_A3": 15.8, "largest_move_of_the_host_A": 0.06, "guest_Bader_charge_e": -0.84, "guest_Hirshfeld_moment_muB": 0.0, "segregation_energy_eV": -0.65}, "PBEsol": {"guest_Hirshfeld_moment_muB": 0.0}, "RPBE": {"guest_Hirshfeld_moment_muB": 0.0}}, {"form": "in place of Mo, 3.0 Å from the plane", "such_places_per_nm2": 0.95, "r²SCAN": {"site_without_the_guest": {"neighbours": "13 Mo at a mean 2.88 Å", "Voronoi_volume_A3": 15.8}, "guest_to_neighbours_A": {"Mo": [2.67, 2.7, 2.7, 2.72, 2.78, 2.79, 2.79, 2.83, 2.86, 3.05, 3.09, 3.13, 3.17], "N": [3.67, 4.57, 4.58]}, "guest_Voronoi_volume_A3": 15.7, "largest_move_of_the_host_A": 0.08, "guest_Bader_charge_e": -0.84, "guest_Hirshfeld_moment_muB": 0.0, "segregation_energy_eV": -0.62}}, {"form": "in place of Mo, 3.0 Å from the plane", "such_places_per_nm2": 0.95, "r²SCAN": {"site_without_the_guest": {"neighbours": "13 Mo at a mean 2.89 Å", "Voronoi_volume_A3": 16.0}, "guest_to_neighbours_A": {"Mo": [2.69, 2.69, 2.71, 2.74, 2.74, 2.77, 2.78, 2.82, 2.96, 3.06, 3.14, 3.17, 3.17], "N": [3.69, 4.49, 4.57]}, "guest_Voronoi_volume_A3": 15.9, "largest_move_of_the_host_A": 0.09, "guest_Bader_charge_e": -0.84, "guest_Hirshfeld_moment_muB": 0.0, "segregation_energy_eV": -0.61}}, {"form": "in place of Mo, 3.0 Å from the plane", "such_places_per_nm2": 0.95, "r²SCAN": {"site_without_the_guest": {"neighbours": "13 Mo at a mean 2.91 Å", "Voronoi_volume_A3": 16.2}, "guest_to_neighbours_A": {"Mo": [2.69, 2.7, 2.71, 2.71, 2.73, 2.75, 2.77, 2.85, 3.04, 3.08, 3.13, 3.2, 3.21], "N": [3.69, 4.43, 4.49]}, "guest_Voronoi_volume_A3": 16.0, "largest_move_of_the_host_A": 0.14, "guest_Bader_charge_e": -0.84, "guest_Hirshfeld_moment_muB": 0.0, "segregation_energy_eV": -0.51}}, {"form": "in place of Mo, 3.1 Å from the plane", "such_places_per_nm2": 0.95, "r²SCAN": {"site_without_the_guest": {"neighbours": "13 Mo at a mean 2.90 Å", "Voronoi_volume_A3": 15.9}, "guest_to_neighbours_A": {"Mo": [2.63, 2.66, 2.67, 2.69, 2.71, 2.71, 2.79, 3.05, 3.05, 3.08, 3.09, 3.16, 3.25]}, "guest_Voronoi_volume_A3": 15.7, "largest_move_of_the_host_A": 0.04, "guest_Bader_charge_e": -0.87, "guest_Hirshfeld_moment_muB": 0.0, "segregation_energy_eV": -0.48}}, {"form": "in place of Mo, 3.0 Å from the plane", "such_places_per_nm2": 0.95, "r²SCAN": {"site_without_the_guest": {"neighbours": "13 Mo at a mean 2.91 Å", "Voronoi_volume_A3": 16.1}, "guest_to_neighbours_A": {"Mo": [2.65, 2.67, 2.67, 2.69, 2.7, 2.71, 2.78, 3.0, 3.06, 3.07, 3.17, 3.17, 3.26]}, "guest_Voronoi_volume_A3": 15.8, "largest_move_of_the_host_A": 0.1, "guest_Bader_charge_e": -0.86, "guest_Hirshfeld_moment_muB": 0.0, "segregation_energy_eV": -0.45}}, {"form": "in place of Mo, 3.0 Å from the plane (the roomiest site)", "such_places_per_nm2": 0.95, "r²SCAN": {"site_without_the_guest": {"neighbours": "13 Mo at a mean 2.92 Å", "Voronoi_volume_A3": 16.3}, "guest_to_neighbours_A": {"Mo": [2.66, 2.67, 2.71, 2.74, 2.75, 2.76, 2.76, 2.85, 3.12, 3.12, 3.2, 3.21, 3.27]}, "guest_Voronoi_volume_A3": 16.2, "largest_move_of_the_host_A": 0.12, "guest_Bader_charge_e": -0.83, "guest_Hirshfeld_moment_muB": 0.0, "segregation_energy_eV": -0.36}}, {"form": "in place of Mo, 0.7 Å from the plane (the tightest site)", "such_places_per_nm2": 0.95, "r²SCAN": {"site_without_the_guest": {"neighbours": "3 N at a mean 2.22 Å, 10 Mo at a mean 2.95 Å and 1 Ta at a mean 2.83 Å", "Voronoi_volume_A3": 13.5}, "guest_to_neighbours_A": {"N": [2.17, 2.23, 2.28], "Mo": [2.73, 2.75, 2.86, 2.91, 2.92, 2.96, 2.98, 2.99, 3.0, 3.41], "Ta": [2.8]}, "guest_Voronoi_volume_A3": 13.6, "largest_move_of_the_host_A": 0.07, "guest_Bader_charge_e": -0.08, "guest_Hirshfeld_moment_muB": 0.0, "segregation_energy_eV": 0.36}}], "lowest_form": {"segregation_energy_eV": {"r²SCAN": -0.65, "PBEsol": -0.64, "RPBE": -0.61}, "agreement": "The methods agree on the sign. In r²SCAN, PBEsol and RPBE the interface binds the guest. They span 0.04 eV, or 6% of the largest."}, "cohesion": {"method": "The cell is parted between its two materials by 13 Å of vacuum, with a dipole correction, and relaxed. The change in the work of separation is the guest's energy on the faces less that in its lowest form at the interface (Rice and Wang's measure), so a positive one strengthens it and a negative one embrittles it. This is ideal brittle parting, with no plasticity, and it matters only as far as the guest gathers there. r²SCAN relaxed 7 of the potential's forms on the faces. Some places that would also draw an added Mo atom out of the perfect crystal aren't counted for an added guest. The two materials stay joined at the cell's second interface.", "lab_check": "This sort missed its lab check, of the sign of a guest's effect on adhesion. With the guest in the lowest form that counted on either face, r²SCAN (in some cases r²SCAN+rVV10) had the right sign in 12 of 13 cases where it lowers a measured adhesion, and in 6 of 11 where it raises one (3 of 11 before we found values on oxides' faces unsound, and stopped counting them). With the guest kept on the wire's face those were 9 of 13 and 9 of 11. Most of the measurements are loose, and a bare face can be far more reactive than a real one.", "doubts": ["Some of these results are doubtful; see the notes after them."], "with_the_guest_on_the_face_of_the_wire": {"form": "in place of Mo, 0.3 Å beneath the outermost plane of the face of Mo", "r²SCAN": {"site_without_the_guest": {"neighbours": "8 Mo at a mean 2.81 Å"}, "guest_to_neighbours_A": {"Mo": [2.53, 2.58, 2.64, 2.68, 2.72, 2.94, 3.03, 3.06]}, "largest_move_of_the_host_A": 0.2, "guest_Bader_charge_e": -0.84, "guest_Hirshfeld_moment_muB": 0.0, "change_in_work_function_eV": 0.0, "segregation_energy_eV": -1.02}, "PBEsol": {"guest_Hirshfeld_moment_muB": 0.0}, "RPBE": {"guest_Hirshfeld_moment_muB": 0.0}, "change_in_work_of_separation_eV_per_guest": {"r²SCAN": -0.37, "PBEsol": -0.28, "RPBE": -0.37}}, "with_the_guest_on_the_face_of_the_other_material": {"form": "added, 1.0 Å beyond the outermost plane of the face of TaN", "r²SCAN": {"guest_to_neighbours_A": {"N": [1.96, 1.97, 1.97]}, "largest_move_of_the_host_A": 0.09, "guest_Bader_charge_e": 0.93, "guest_Hirshfeld_moment_muB": 1.54, "change_in_work_function_eV": -0.85}, "PBEsol": {"guest_Hirshfeld_moment_muB": 0.0}, "RPBE": {"guest_Hirshfeld_moment_muB": 0.9}}, "notes_on_the_results": {"doubts": ["So its faces are metastable, and the value of a guest that disturbs them is unsure by up to about 1.4 eV."]}}, "structure": {"about": "The lowest form at the interface, relaxed in r²SCAN, in Å, from the guest outwards. The interface is normal to z.", "cell": [[0.0, 7.718, 0.0], [-13.643, 0.0, 0.0], [0.611, 1.803, 22.695]], "atoms": "Ru 0.00 0.00 0.00; Mo -2.67 0.06 0.00; Mo 1.47 0.41 2.23; Mo -0.86 -1.22 -2.26; Mo -0.86 2.58 -0.04; Mo 0.96 -2.60 -0.05; Mo 2.78 0.01 -0.03; Mo 0.97 1.36 -2.25; Mo -1.45 0.99 2.21; Mo -0.47 -1.76 2.24; Mo -1.73 -2.52 -0.02; Mo 1.84 2.53 -0.03; Mo -1.76 1.35 -2.23; Mo 1.85 -1.20 -2.26; N -0.18 -0.15 3.67; Mo 0.48 3.20 2.24; Mo 2.47 -2.38 2.24; Mo -3.39 -1.30 2.23; Mo -3.60 -1.19 -2.23; Mo 0.06 -3.79 -2.25; Mo -3.55 2.67 0.01; Mo 3.68 -2.49 -0.09; Mo 0.07 0.09 -4.46; N 1.75 2.02 3.65; Mo 3.68 1.39 -2.32; N 2.72 -0.76 3.64; N -1.14 2.60 3.65; N 0.79 -2.91 3.67; N -3.07 0.35 3.66; Mo 3.47 2.51 2.23; N -2.10 -2.37 3.66; Mo -2.42 3.73 2.23; Mo 4.45 -0.36 2.23; Mo -4.36 1.39 2.23; Mo -4.47 -2.44 0.01; Mo -2.68 -3.77 -2.23; Mo -2.67 0.07 -4.43; Mo 0.97 -2.46 -4.50; Mo -4.51 1.40 -2.23; Mo 2.77 -3.78 -2.32; Mo -0.84 2.65 -4.45; Mo 4.59 -1.17 -2.30; Ta 1.45 0.35 5.06; Mo 2.78 0.14 -4.52; Mo 4.61 2.72 -0.12; Ta -1.47 0.91 5.07; Mo -1.76 -2.50 -4.45; Mo -5.40 0.18 0.01; Ta -0.50 -1.85 5.08; Mo 5.52 0.21 -0.08; Mo 1.88 2.71 -4.52; Ta 0.48 3.11 5.07; N 4.71 1.36 3.61; Ta 2.42 -2.43 5.06; Ta -3.41 -1.32 5.07; N -4.04 3.08 3.66; Mo -3.59 2.65 -4.43; N 3.71 -3.55 3.64; Mo 3.69 -2.43 -4.52; N -5.01 -1.92 3.66; N -0.17 -0.21 6.52; Ta 3.40 2.51 5.05; Mo 5.40 -3.19 2.23; Ta 4.38 -0.26 5.04; Ta -2.44 3.65 5.08; Mo -6.29 -0.95 2.21; Mo -4.50 -2.49 -4.46; Mo -5.32 -3.64 2.22; Mo -6.32 -1.16 -2.27; Mo -0.87 -1.18 -6.66; Mo 6.41 -2.35 -0.03; Ta -4.38 1.42 5.06; Mo -6.31 2.79 -0.01; N 5.70 -1.42 3.62; Mo -5.42 -3.73 -2.25; Mo 6.42 1.41 -2.30; Mo 6.38 1.76 2.21; Mo 0.96 1.44 -6.77; Mo -1.78 1.35 -6.64; Mo 4.60 2.71 -4.54; Mo -5.42 0.10 -4.47; N 1.78 1.98 6.51; Mo 5.51 -3.73 -2.30; N -5.98 0.81 3.64; N 2.75 -0.78 6.50; N -1.15 2.55 6.53; Mo 1.89 -1.12 -6.77; Mo 5.51 0.13 -4.53; N 0.80 -2.97 6.52; N -3.08 0.33 6.52; N -2.12 -2.42 6.53; Mo -3.60 -1.29 -6.67; Mo 0.03 -3.73 -6.74; Mo 3.72 1.44 -6.79; Ta 5.36 -3.03 5.04; Ta 1.45 0.32 7.95; Mo -4.51 1.27 -6.64; Mo -2.68 -3.83 -6.65; N 4.71 1.40 6.48; Ta -6.33 -0.82 5.05; Ta -1.47 0.88 7.98; Ta -0.50 -1.88 7.98; Mo -6.33 2.69 -4.49; Mo 6.41 -2.45 -4.51; Mo 2.80 -3.70 -6.79; N -4.06 3.08 6.52; Mo 4.62 -1.15 -6.80; Ta 6.33 1.93 5.04; N 6.68 3.55 3.63; N -5.03 -1.89 6.50; Ta -5.35 4.16 5.06; Ta 0.48 3.08 7.96; N 3.73 4.17 6.49; Ta 2.43 -2.44 7.94; N 5.68 -1.36 6.48; Ta -3.41 -1.32 7.97; Mo 0.07 0.19 -8.88; N -6.01 0.86 6.49; Ta 3.41 2.51 7.93; Ta 4.38 -0.25 7.92; Ta -2.44 3.64 7.99; Ta -4.39 1.43 7.96; Mo -2.60 -0.05 -8.86; Mo 1.00 -2.32 -8.89; Mo -6.29 -1.25 -6.76; Mo -1.66 -2.44 -8.87; Mo -0.92 2.70 -8.93; N -0.17 -0.23 9.40; Mo -5.39 -3.85 -6.72; Mo 6.43 1.36 -6.77; Mo 2.80 0.34 -9.02; Mo 5.54 -3.75 -6.79; Mo 1.85 2.83 -8.92; N 1.79 1.97 9.37; N 2.77 -0.80 9.36; Mo -3.58 2.34 -8.81; N -1.15 2.54 9.43; N 0.81 -2.99 9.39; N -3.10 0.35 9.42; N 6.66 3.61 6.49; N -2.13 -2.42 9.44; Ta 5.36 -3.00 7.92; Mo 3.77 -2.27 -9.04; Ta -6.34 -0.79 7.93; Mo -4.30 -2.84 -8.95; Ta 6.33 1.96 7.92; Mo -5.23 -0.18 -9.00; Ta -5.36 4.18 7.94; N 4.71 1.40 9.35; Mo 4.70 2.79 -9.04; Mo 5.65 0.10 -9.04; N -1.67 0.72 -10.51; N 1.25 0.15 -10.60; N -4.07 3.10 9.41; N -0.67 -2.05 -10.58; N -5.05 -1.87 9.39; N 3.74 4.16 9.35; Ta 1.50 0.30 10.83; N 0.29 2.93 -10.57; N 5.68 -1.35 9.35; Ta -1.46 0.88 10.90; Ta -0.47 -1.88 10.88; N 2.22 -2.62 -10.58; N -6.02 0.88 9.37; Mo -6.18 2.48 -9.02; N 3.16 2.30 -10.51; N -3.83 -1.36 -10.46; N 4.11 -0.46 -10.50; Ta 0.52 3.07 10.86; Ta 2.47 -2.47 10.82; Ta -3.45 -1.28 10.88; N -2.79 -4.15 -10.40; N -4.80 1.38 -10.47; Ta 3.43 2.49 10.80; Ta 4.39 -0.27 10.79; Mo -7.05 -2.58 -9.03; Ta -2.45 3.66 10.92; Ta -4.43 1.48 10.84; N 6.65 3.62 9.36; N 5.06 -3.19 -10.49; N 6.00 1.80 -10.48; N -6.69 -0.91 -10.47; N -5.75 -3.62 -10.47; Ta -6.37 -0.77 10.81; Ta 6.31 1.96 10.81; Ta -5.41 4.22 10.82; Ta 5.35 4.70 10.80"}, "run_times": ["relaxations with the learned potential PET-MAD, which propose the guest's sites, 3 runs (128 to 187 atoms): 114 to 354 s each on 16 vCPUs (AMD EPYC, Intel Xeon).", "r²SCAN relaxation, 14 runs (128 to 187 atoms): 151 to 1,082 s each on 8 vCPUs (AMD EPYC, Intel Xeon).", "r²SCAN single point, with a search for lower electronic states, in the DFT code, 3 runs (128 to 187 atoms): 35 to 198 s each on one H200.", "r²SCAN single point, with a search for lower electronic states, in the DFT code, 9 runs (128 to 187 atoms): 690 to 3,623 s each on 16 vCPUs (AMD EPYC, Intel Xeon).", "PBEsol stresses of the perfect crystal, for its lattice, in the DFT code (1 atoms): 5 s on 16 vCPUs (AMD EPYC).", "PBEsol single point, with a search for lower electronic states, in the DFT code, 3 runs (128 to 187 atoms): 269 to 673 s each on 16 vCPUs (AMD EPYC, Intel Xeon).", "RPBE stresses of the perfect crystal, for its lattice, in the DFT code (1 atoms): 4 s on 16 vCPUs (AMD EPYC).", "RPBE single point, with a search for lower electronic states, in the DFT code, 3 runs (128 to 187 atoms): 164 to 766 s each on 16 vCPUs (AMD EPYC, Intel Xeon).", "PBEsol single point, with a search for lower electronic states, in the DFT code, 2 runs (187 atoms): 28 to 43 s each on one H200.", "RPBE single point, with a search for lower electronic states, in the DFT code, 2 runs (187 atoms): 34 to 50 s each on one H200.", "r²SCAN relaxation (187 atoms): 22 s on one H200.", "r²SCAN relaxation, 8 runs (187 to 188 atoms): 514 to 924 s each on 16 vCPUs (AMD EPYC, Intel Xeon).", "r²SCAN relaxation, 3 runs (187 to 188 atoms): 24 to 53 s each on one H100.", "r²SCAN single point, with a search for lower electronic states, in the DFT code, 5 runs (187 to 188 atoms): 140 to 226 s each on one H100.", "PBEsol single point, with a search for lower electronic states, in the DFT code, 4 runs (187 to 188 atoms): 48 to 78 s each on one H100.", "RPBE single point, with a search for lower electronic states, in the DFT code, 4 runs (187 to 188 atoms): 60 to 76 s each on one H100."]}